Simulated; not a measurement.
{"formula": "La2FeAuC", "space_group": "P4/mmm", "property": "electric field gradients and quadrupole couplings", "method": {"name": "r²SCAN", "program": "dft", "known_error": "In our tests on 74 crystals, none a known magnet or with a U, 83 quadrupole couplings lay typically 10% from the measured ones, but small ones can be far off, and in four salts with nearly degenerate d orbitals Fe's Mössbauer splittings were mostly 1.6 to 3 times too large."}, "notes": ["Spin–orbit coupling is left out, which can move the gradients at and beside Au. In our tests it moved some heavy elements' by next to nothing, and Bi's in Bi₂Se₃ by over half.", "The gradients are those of the magnetic state, whose order, uneven filling of the orbitals or slight distortion can give a site a gradient or an asymmetry that the structure's symmetry forbids.", "The remaining notes are on the crystal's structure and ground state.", "r²SCAN puts the magnetic metals Cr, Fe and Co too low in energy beside many of their compounds, so one that has been made can seem unstable, most of all where that element is among its competing phases.", "r²SCAN can give a metal moments that are too large, or that the real one lacks, and can choose the wrong order."], "caution": "Some of these results are doubtful; see the notes after them.", "values": {"sites": null}, "structure": {"cell": {"a": 5.359, "c": 3.776}, "sites": [["La", "2e", 0, 0.5, 0.5], ["Fe", "1a", 0, 0, 0], ["Au", "1c", 0.5, 0.5, 0], ["C", "1b", 0, 0, 0.5]], "relaxed_in": "r²SCAN", "starting_structure": "a calculated one from the Alexandria database"}, "ground_state": {"method": "r²SCAN", "program": "dft", "energy_above_hull_meV_per_atom": 55, "magnetic_order": "antiferromagnetic"}, "notes_on_the_results": {"notes": ["The gradients are for atoms at rest. Vzz is the tensor's principal value of largest size, in 10²¹ V/m², and η its asymmetry. C_Q is the size of eQVzz/h, for ¹⁹⁷Au, which has spin 3/2 and Q = +547 mb (Stone, IAEA, INDC(NDS)-0833, 2021). None is given as a value, since a gradient at Au didn't settle.", "The gradient at Au didn't settle, since its Vzz of about +0.18 changes by 0.29 on a coarser mesh of k-points.", "Vzz at other sites: La −30.4, Fe −14.0, C −2.26.", "At another element's site that isn't called unsure, a coarser mesh of k-points may change the gradient by up to a quarter, or by 0.04 × 10²¹ V/m² where it is small."]}, "run_times": {"this_property": ["r²SCAN single point with electric field gradients, 2 runs (10 atoms, spin-polarised, 800 eV cutoff): 61 s (864 k-points) and 1.8 min (1,792 k-points) on 16 vCPUs (AMD EPYC)."]}}